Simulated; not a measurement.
{"formula": "Cu3NbTeSe3", "space_group": "R3m", "property": "phonon spectrum", "method": {"name": "harmonic phonons by finite displacements in r²SCAN", "program": "The DFT code for the forces and phonopy 4.13 for the interpolation, with our own scripts for the force constants and sums", "known_error": "In our tests of r²SCAN on insulators without moments, the highest optical frequency at Γ, without any longitudinal shift, was typically 1.3% from the measured one (91 crystals) and the entropy at 298 K 1.2% (62), with nine in ten within about 6 and 4%, but one soft polar mode was 30% too low."}, "notes": ["The force constants are from frozen waves at 4 distinct wavevectors, on a superlattice that is at least 11 Å across.", "The LO–TO splitting is from Born charges and ε∞ found by perturbation theory with r²SCAN.", "The optical frequencies at Γ are without the shift of the longitudinal modes.", "The sums over the modes are given whether or not the crystal survives to each temperature, and leave out anharmonicity and thermal expansion.", "An instability between the calculated wavevectors could be missed, as could a weak one to a uniform strain.", "The Debye temperature is that of a Debye spectrum with the same mean frequency, and can lie far from the usual one, which rests on the sound waves.", "The dispersion's lines are in the reciprocal axes of the conventional cell, and run from Γ up to the wave that doubles the primitive cell. A point with * is interpolated, which is least sure for the lowest branches, and can make a real mode imaginary. At ζ = 0 the longitudinal modes have their shift for that direction.", "Wavevectors q are in the reciprocal axes of the conventional cell.", "The values leave out spin–orbit coupling.", "The remaining notes are on the crystal's structure and ground state.", "r²SCAN puts Cu's and Ag's filled d levels too high, so such a compound's gap is typically 0.6 to 1.1 eV too narrow, and can close."], "values": {"has_imaginary_modes": false, "highest_frequency_cm-1": 319, "optical_frequencies_at_gamma_cm-1": [73, 73, 76, 126, 128, 128, 138, 138, 139, 154, 154, 165, 170, 170, 177, 177, 186, 222, 291, 313, 313], "highest_longitudinal_frequency_at_gamma_cm-1": 317, "frequencies_at_zone_boundary_cm-1": {"q = (1/2, 0, 1/2)": [40, 40, 64, 68, 74, 80, 119, 128, 130, 133, 133, 138, 150, 161, 168, 171, 172, 176, 180, 183, 224, 291, 312, 313], "q = (0, 1/2, 1)": [40, 62, 65, 70, 79, 82, 103, 127, 130, 134, 139, 141, 156, 162, 170, 170, 174, 176, 179, 183, 225, 293, 314, 315], "q = (0, 0, 3/2)": [41, 41, 44, 80, 87, 87, 101, 101, 142, 142, 145, 156, 156, 157, 172, 173, 173, 173, 182, 182, 228, 296, 319, 319]}, "dispersion_cm-1": {"(ζ, 0, 0)": {"ζ = 0": [0, 0, 0, 73, 73, 76, 126, 128, 128, 137, 138, 139, 154, 154, 165, 170, 170, 177, 178, 186, 222, 291, 313, 317], "ζ = 3/8*": [34, 37, 55, 68, 71, 77, 121, 127, 129, 135, 137, 140, 153, 158, 167, 171, 172, 176, 177, 185, 224, 291, 313, 315], "ζ = 3/4*": [50, 51, 57, 70, 76, 82, 108, 118, 133, 137, 139, 146, 154, 160, 170, 172, 173, 177, 179, 183, 225, 293, 315, 315], "ζ = 9/8*": [47, 51, 58, 72, 78, 80, 108, 114, 136, 136, 139, 148, 157, 157, 171, 172, 173, 177, 180, 182, 225, 294, 315, 315], "ζ = 3/2": [40, 62, 65, 70, 79, 82, 103, 127, 130, 134, 139, 141, 156, 162, 170, 170, 174, 176, 179, 183, 225, 293, 314, 315]}, "(ζ, ζ, 0)": {"ζ = 0": [0, 0, 0, 73, 73, 76, 126, 128, 128, 137, 138, 139, 154, 154, 165, 170, 170, 177, 178, 186, 222, 291, 313, 317], "ζ = 1/6*": [27, 30, 44, 70, 72, 77, 124, 128, 128, 136, 137, 138, 153, 157, 166, 171, 171, 177, 177, 186, 223, 291, 313, 315], "ζ = 1/4*": [39, 41, 60, 66, 72, 78, 118, 128, 128, 136, 137, 138, 153, 159, 167, 172, 172, 176, 178, 185, 224, 292, 313, 315], "ζ = 1/3*": [45, 50, 63, 70, 73, 79, 112, 128, 129, 135, 138, 139, 154, 161, 168, 171, 173, 175, 178, 184, 225, 292, 314, 315], "ζ = 1/2": [40, 62, 65, 70, 79, 82, 103, 127, 130, 134, 139, 141, 156, 162, 170, 170, 174, 176, 179, 183, 225, 293, 314, 315]}, "(0, 0, ζ)": {"ζ = 0": [0, 0, 0, 73, 73, 76, 126, 128, 128, 137, 137, 139, 154, 154, 165, 170, 170, 177, 177, 186, 222, 294, 313, 313], "ζ = 3/8*": [25, 25, 40, 73, 73, 74, 127, 128, 128, 133, 133, 141, 154, 154, 167, 171, 171, 178, 178, 184, 222, 293, 312, 312], "ζ = 3/4*": [45, 45, 65, 68, 74, 74, 119, 119, 132, 132, 132, 147, 156, 156, 169, 171, 171, 180, 180, 180, 223, 292, 313, 313], "ζ = 9/8*": [47, 47, 52, 78, 81, 81, 107, 107, 138, 138, 141, 153, 156, 156, 172, 172, 172, 176, 182, 182, 226, 295, 317, 317], "ζ = 3/2": [41, 41, 44, 80, 87, 87, 101, 101, 142, 142, 145, 156, 156, 157, 172, 173, 173, 173, 182, 182, 228, 296, 319, 319]}}, "density_of_states": {"bin_width_cm-1": 20, "percent_of_modes": [0, 2, 8, 12, 2, 4, 17, 9, 22, 6, 0, 4, 0, 0, 4, 8]}, "mean_frequency_cm-1": 153, "mean_frequency_by_element_cm-1": {"Cu": 132, "Nb": 225, "Te": 121, "Se": 160}, "debye_temperature_of_the_mean_frequency_K": 293, "widest_gap_cm-1": 63, "branch_groups": [{"branches": 6, "range_cm-1": [0, 87], "kinetic_energy_percent": {"Cu": 41, "Se": 32, "Te": 20}}, {"branches": 14, "range_cm-1": [101, 186], "kinetic_energy_percent": {"Cu": 45, "Se": 39, "Te": 10}}, {"branches": 1, "range_cm-1": [222, 228], "kinetic_energy_percent": {"Se": 57, "Te": 25}}, {"branches": 1, "range_cm-1": [291, 296], "kinetic_energy_percent": {"Nb": 58, "Se": 29}}, {"branches": 2, "range_cm-1": [312, 319], "kinetic_energy_percent": {"Nb": 56, "Se": 40}}], "zero_point_energy_meV_per_atom": 28.4, "vibrational_free_energy_meV_per_atom": {"50 K": 28, "100 K": 23, "200 K": 1, "298 K": -32, "600 K": -176, "1000 K": -427}, "vibrational_entropy_J_per_K_mol_atoms": {"50 K": 4.8, "100 K": 13.7, "200 K": 27.5, "298 K": 36.7, "600 K": 53.6, "1000 K": 66.2}, "isochoric_heat_capacity_J_per_K_mol_atoms": {"50 K": 8.6, "100 K": 16.9, "200 K": 22.2, "298 K": 23.6, "600 K": 24.6, "1000 K": 24.8}, "isochoric_specific_heat_at_298_K_J_per_g_K": 0.292, "mean_on_site_force_constant_N_per_m": {"Cu": 75, "Nb": 331, "Te": 138, "Se": 144}, "rms_displacement_along_one_axis_at_298_K_Å": {"Cu": 0.119, "Nb": 0.082, "Te": 0.101, "Se": 0.101}, "rms_displacement_along_one_axis_at_0_K_Å": {"Cu": 0.05, "Nb": 0.035, "Te": 0.039, "Se": 0.042}, "rms_displacement_by_axis_at_298_K_Å": {"Cu": {"c": 0.116, "perpendicular to c": 0.12}, "Nb": {"c": 0.08, "perpendicular to c": 0.082}, "Te": {"c": 0.088, "perpendicular to c": 0.107}, "Se": {"c": 0.103, "perpendicular to c": 0.1}}}, "structure": {"cell": {"a": 8.19, "c": 9.767}, "sites": [["Cu", "9b", 0.165, 0.835, 0], ["Nb", "3a", 0, 0, 0.1674], ["Te", "3a", 0, 0, 0.4388], ["Se", "9b", 0.1711, 0.8289, 0.7498]], "relaxed_in": "r²SCAN", "starting_structure": "a calculated one from the Open Quantum Materials Database"}, "ground_state": {"method": "r²SCAN", "program": "dft", "energy_above_hull_meV_per_atom": 0, "magnetic_order": "none"}, "notes_on_the_results": {"notes": ["The zone's boundary is listed only where a wave doubles the cell. The softest mode there has 40% of its kinetic energy on Se, 32% on Cu, 15% on Nb and 13% on Te. Cu moves furthest."]}, "run_times": {"this_property": ["r²SCAN single point, 13 runs (8 atoms, 128 k-points): 15 to 33 s each on 4 vCPUs (AMD EPYC), summing to 5.8 min.", "r²SCAN single point, 34 runs (16 atoms): from 17 s to 30 s (both of those: 64 k-points) on 16 vCPUs, summing to 11 min.", "r²SCAN DFPT permittivity and Born charges with their ground state (8 atoms, 108 k-points, further k-points of its own for the field's response): 23 s on 16 vCPUs (AMD EPYC).", "phonopy, phonon spectrum and thermal properties from given force constants (8 atoms): 2 s on 4 vCPUs (AMD EPYC).", "phonopy, phonon density of states from given force constants (8 atoms): 2 s on 4 vCPUs (AMD EPYC).", "phonopy, phonon dispersion from given force constants (8 atoms): 2 s on 4 vCPUs (AMD EPYC).", "Together these used 3.5 vCPU-hours."]}}